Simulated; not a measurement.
{"material": "Pm-3m FeRh(110) on I-43d Y₂C₃(110)", "family": "joints between two conductors", "design": {"substrate": "Y2C3", "film": "FeRh", "fit": 1}, "method": "One abrupt interface between two stoichiometric slabs in vacuum, at 0 K, with the film strained to the substrate. Indices are on the axes of each space group's standard setting. Each crystal was relaxed beforehand in r²SCAN+rVV10 in VASP. The learned potential PET-MAD ranked its faces and endings, and with D3 chose the arrangement, and but for magnetic metals and some other magnets set the film's thinning and inner displacements and each slab's far face, which DFT holds as they are. r²SCAN+rVV10 in our DFT code (PAW, 480 eV, dipole correction) relaxed up to 6 Å on each side of the interface, and the same atoms of each slab alone, for up to three pairs of endings. The values are those of the pair with the highest work of separation less the cost of its two cuts, which is the potential's less what the bare slabs gain in DFT.", "check_against_measurements": {"summary": "The works were compared with published values for 30 pairs. The 6 pairs of solid elements, whose values rest on estimated surface energies, were 0.27 J/m² off (root mean square), but the 24 of a metal on a carbide, nitride or boride, mostly measured as liquid drops and then raised by 28% (the median by which the solid metals' calculated surface energies exceed their liquids' measured surface tensions), were 1.3 J/m² too high on average, and their differences hardly beat predicting none (1.15 against 1.26 J/m²). The work functions of 41 faces, nearly all of elements, were 0.31 eV off, and 0.11 eV too low on average. Works between other compounds, and the distance, are unchecked. About a fifth of the library was added after this comparison: most of its magnets, ordered alloys and semimetals, every crystal of over 24 atoms, and those with Pr, Nd or a noble gas.", "properties": {"work of separation": {"bar": "missed, with an error in a change of 1.18 J/m², against a bar of 0.45 and 1.44 for predicting no change", "least_change_taken_as_resolved": "1.45 J/m²"}, "contact potential": {"bar": "missed, with an error in a change of 0.41 eV, against a bar of 0.30 and 0.82 for predicting no change", "least_change_taken_as_resolved": "0.45 eV"}}}, "warnings": ["r²SCAN often makes a magnetic metal's moments too large, as it may FeRh's.", "Nothing tests how far the two crystals would react in time, or whether this interface could be grown. Other faces, endings or oxygen contents can give very different values."], "substrate": {"formula": "Y2C3", "space_group": "I-43d", "lattice_lengths_A": [8.221, 8.221, 8.221], "face": "(110)", "cells_in_the_ending": 1, "outer_planes_before_relaxing": "Y₂C, Y at 0.6 Å, C₃ at 1.4 Å, C at 1.7 Å", "on_the_relaxed_bare_face": "each element's outermost atom lies at a depth of 0.0 Å for Y and 0.2 Å for C", "bare_work_function_eV": 3.0}, "film": {"formula": "FeRh", "space_group": "Pm-3m", "lattice_lengths_A": [2.984, 2.984, 2.984], "face": "(110)", "cells_in_the_ending": 1, "outer_planes_before_relaxing": "FeRh, FeRh at 2.1 Å", "on_the_relaxed_bare_face": "each element's outermost atom lies at a depth of 0.0 Å for Fe and 0.2 Å for Rh", "note": "The lattice lengths are the unstrained crystal's, and the bare levels the strained film's.", "bare_work_function_eV": 4.99}, "fit": "4 cells of FeRh(110) on 1 of Y₂C₃(110), with [1-1-2] along [1-1-1], in 47.8 Å² and 88 atoms; the film is strained by −2.6% and −2.6% in the plane and +2.9% along its normal", "values": {"work_of_separation_J_per_m2": 2.55, "shortest_distance_across_A": 2.13, "contact_potential_eV": 1.99}, "standard_errors": {}, "definitions": {"work_of_separation_J_per_m2": "The energy to part the interface into two relaxed slabs, with the film still strained.", "shortest_distance_across_A": "The shortest distance between an atom of the substrate and one of the film.", "contact_potential_eV": "The film's work function less the substrate's, on the bare faces that join."}, "search": ["the learned potential PET-MAD, with D3's dispersion, relaxed 30 placings of 3 pairs of endings, and has a work of separation of 2.27 J/m² for this one", "Y₂C₃ ends, before relaxing and in one cell of its face, in Y₂C, Y at 0.6 Å, C₃ at 1.4 Å, C at 1.7 Å", "FeRh ends, before relaxing and in one cell of its face, in FeRh, FeRh at 2.1 Å", "the potential has no spin, and was given V in place of Fe", "in the search, magnetic FeRh kept its bulk's structure throughout"], "other_endings": ["in the same DFT with Y₂C₃ ending in YC, Y at 0.6 Å, C₃ at 1.4 Å, C at 1.7 Å (the cut goes through a plane of Y₂C₂, and leaves it partly filled, with YC), which ranks 0.44 J/m² behind: contact potential +2.61 eV and work of separation 2.28 J/m², with a bare work function of 2.38 eV for Y₂C₃ and Fe–C nearest across (its joined cell's furthest atom, of C, moved 0.93 Å; less sure, for an unsettled relaxation)", "in the same DFT with Y₂C₃ ending in C, Y at 0.3 Å, C₃ at 1.1 Å, C at 1.5 Å, which ranks 0.65 J/m² behind: contact potential +2.24 eV and work of separation 1.93 J/m², with a bare work function of 2.75 eV for Y₂C₃ and Fe–C nearest across (its joined cell's furthest atom, of C, moved 0.78 Å)"], "bonding": "shortest distance across 2.13 Å (Fe–C, the film's atom first); contacts within 1.17 times their covalent radii and 0.7 Å of both atoms' shortest: Fe–C 2.1 per nm² at 2.13 Å, Fe–Y 6.3 per nm² at 2.75–3.23 Å, Rh–Y 12.6 per nm² at 2.79–3.28 Å", "magnetism": ["bulk FeRh is ferromagnetic, with 3.4 µB on Fe and 1.1 µB on Rh and 4.4 µB for each formula unit, which came lowest from 4 collinear starts in VASP's r²SCAN before it was relaxed, by 55 meV for each magnetic atom; longer and non-collinear orders weren't tried, and the real crystal's may differ", "in our DFT code's spheres, which differ from VASP's, its magnetic atoms nearest the interface have 3.1 to 3.5 µB on Fe, against 3.4 µB on Fe at the bare face; inside the slab they have 3.4 µB on Fe", "with spins started as in the bulk, the joined cell has 102.7 µB, and its parts 104.5"], "moments_of_the_structures_atoms_bohr_magnetons": [-0.0, -0.0, -0.0, -0.0, -0.0, 0.0, -0.0, -0.0, -0.0, 0.0, -0.0, -0.0, -0.0, 0.0, -0.0, 0.0, -0.0, -0.0, 0.0, 0.0, -0.0, -0.0, 0.0, -0.0, 0.0, 0.01, 0.0, 0.0, -0.01, -0.0, 0.0, 0.02, 0.0, -0.0, -0.0, -0.0, -0.05, -0.01, -0.05, -0.06, 3.42, 1.0, 3.41, 1.08, 3.4, 1.09, 3.39, 1.1, 3.39, 1.06, 3.49, 0.83, 3.42, 0.99, 3.41, 1.08, 3.39, 1.09, 3.4, 1.09, 3.39, 1.02, 3.19, 0.85, 3.42, 1.0, 3.41, 1.08, 3.4, 1.09, 3.4, 1.1, 3.37, 1.06, 3.14, 0.82, 3.42, 0.99, 3.41, 1.08, 3.4, 1.09, 3.39, 1.09, 3.39, 1.04, 3.23, 0.88], "structure": {"cell_A": [[7.119, 0.0, 0.0], [-2.373, 6.712, 0.0], [0.0, 0.0, 38.4]], "symbols": "C Y C C C C Y C Y Y C Y C C C C Y C Y Y C Y C C C C Y C Y Y C Y C C C C Y C Y Y Fe Rh Fe Rh Fe Rh Fe Rh Fe Rh Fe Rh Fe Rh Fe Rh Fe Rh Fe Rh Fe Rh Fe Rh Fe Rh Fe Rh Fe Rh Fe Rh Fe Rh Fe Rh Fe Rh Fe Rh Fe Rh Fe Rh Fe Rh Fe Rh", "substrate_atoms": 40, "positions_from_the_learned_potential_A": [[-0.2, 6.05, 7.05], [4.04, 0.78, 7.17], [-1.23, 5.48, 7.5], [6.33, 0.91, 8.03], [-0.56, 2.15, 8.15], [3.09, 2.62, 8.23], [3.84, 5.23, 8.77], [2.65, 3.11, 9.36], [0.21, 4.31, 9.26], [1.41, 0.93, 9.3], [1.63, 6.52, 9.31], [4.95, 2.07, 10.1], [2.09, 6.02, 10.47], [-1.44, 5.67, 10.61], [5.08, 4.46, 10.75], [0.3, 2.46, 11.04], [2.58, 3.73, 11.69], [0.96, 1.82, 12.0], [2.84, 0.0, 12.27], [6.4, 0.0, 12.27], [4.54, 1.83, 12.52], [-0.9, 3.71, 12.88], [3.67, 2.28, 13.44], [1.27, 4.61, 13.56], [2.18, 5.59, 13.76], [-1.49, 6.04, 14.01], [1.41, 2.01, 14.57], [-2.04, 6.54, 15.13], [4.99, 0.96, 15.13], [3.86, 4.32, 15.11], [-0.93, 3.13, 15.38], [0.29, 5.37, 15.65], [-0.07, 2.97, 16.42], [3.26, 2.18, 16.45], [2.56, 1.13, 16.78], [2.6, 5.67, 16.95], [0.31, 0.24, 17.63], [3.55, 5.01, 17.56], [5.09, 3.2, 17.92], [1.7, 3.41, 17.95], [4.82, 1.77, 31.35], [2.45, 0.93, 31.35], [3.63, 0.1, 29.18], [3.63, 2.61, 29.18], [4.82, 1.77, 27.01], [2.45, 0.93, 27.01], [3.63, 0.1, 24.84], [3.63, 2.61, 24.84], [4.82, 1.77, 22.67], [2.45, 0.93, 22.67], [3.63, 0.1, 20.5], [3.63, 2.61, 20.5], [0.07, 0.1, 31.35], [2.45, 5.97, 31.35], [3.63, 5.13, 29.18], [6.0, 0.93, 29.18], [0.07, 0.1, 27.01], [2.45, 5.97, 27.01], [3.63, 5.13, 24.84], [6.0, 0.93, 24.84], [0.07, 0.1, 22.67], [2.45, 5.97, 22.67], [3.63, 5.13, 20.5], [6.0, 0.93, 20.5], [2.45, 3.45, 31.35], [0.07, 2.61, 31.35], [1.26, 1.77, 29.18], [1.26, 4.29, 29.18], [2.45, 3.45, 27.01], [0.07, 2.61, 27.01], [1.26, 1.77, 24.84], [1.26, 4.29, 24.84], [2.45, 3.45, 22.67], [0.07, 2.61, 22.67], [1.26, 1.77, 20.5], [1.26, 4.29, 20.5], [0.07, 5.13, 31.35], [4.82, 4.29, 31.35], [-1.11, 3.45, 29.18], [-1.11, 5.97, 29.18], [0.07, 5.13, 27.01], [4.82, 4.29, 27.01], [-1.11, 3.45, 24.84], [-1.11, 5.97, 24.84], [0.07, 5.13, 22.67], [4.82, 4.29, 22.67], [-1.11, 3.45, 20.5], [-1.11, 5.97, 20.5]], "relaxed_positions_A": [[-0.2, 6.05, 7.05], [4.04, 0.78, 7.17], [-1.23, 5.48, 7.5], [6.33, 0.91, 8.03], [-0.56, 2.15, 8.15], [3.09, 2.62, 8.23], [3.84, 5.23, 8.77], [2.65, 3.11, 9.36], [0.21, 4.31, 9.26], [1.41, 0.93, 9.3], [1.63, 6.52, 9.31], [4.95, 2.07, 10.1], [2.09, 6.02, 10.47], [-1.44, 5.67, 10.61], [5.08, 4.46, 10.75], [0.3, 2.46, 11.04], [2.58, 3.73, 11.69], [0.96, 1.82, 12.0], [2.84, 0.0, 12.27], [6.4, 0.0, 12.27], [4.54, 1.83, 12.52], [-0.94, 3.69, 12.87], [3.72, 2.29, 13.48], [1.3, 4.58, 13.61], [2.18, 5.58, 13.73], [-1.46, 6.05, 13.99], [1.4, 1.96, 14.59], [-2.13, 6.55, 15.06], [4.97, 0.99, 15.14], [3.81, 4.38, 15.14], [-0.94, 3.12, 15.41], [0.27, 5.39, 15.71], [-0.1, 2.86, 16.45], [3.29, 2.24, 16.56], [2.77, 1.04, 16.53], [2.45, 5.49, 16.88], [0.3, 0.3, 17.68], [3.44, 5.19, 17.73], [5.09, 3.23, 17.97], [1.7, 3.4, 18.01], [4.8, 1.92, 31.16], [2.42, 1.08, 31.16], [3.61, 0.24, 28.99], [3.61, 2.76, 28.99], [4.8, 1.92, 26.82], [2.42, 1.08, 26.82], [3.63, 0.23, 24.63], [3.61, 2.75, 24.67], [4.8, 1.9, 22.49], [2.43, 1.07, 22.51], [3.57, 0.27, 20.13], [3.59, 2.79, 20.47], [0.05, 0.24, 31.16], [2.42, 6.11, 31.16], [3.61, 5.27, 28.99], [5.98, 1.08, 28.99], [0.05, 0.24, 26.82], [2.42, 6.11, 26.82], [3.59, 5.29, 24.64], [5.99, 1.08, 24.66], [0.04, 0.23, 22.44], [2.44, 6.13, 22.43], [3.58, 5.27, 19.85], [5.96, 1.1, 20.31], [2.42, 3.6, 31.16], [0.05, 2.76, 31.16], [1.24, 1.92, 28.99], [1.24, 4.43, 28.99], [2.42, 3.6, 26.82], [0.05, 2.76, 26.82], [1.25, 1.9, 24.68], [1.23, 4.43, 24.68], [2.43, 3.6, 22.54], [0.06, 2.74, 22.6], [1.21, 1.88, 20.34], [1.24, 4.46, 20.54], [0.05, 5.27, 31.16], [4.8, 4.43, 31.16], [-1.14, 3.6, 28.99], [-1.14, 6.11, 28.99], [0.05, 5.27, 26.82], [4.8, 4.43, 26.82], [-1.15, 3.6, 24.67], [-1.14, 6.12, 24.67], [0.04, 5.3, 22.54], [4.78, 4.45, 22.53], [-1.06, 3.59, 20.52], [-1.14, 6.08, 20.37]], "largest_force_eV_per_A": 0.052}, "notes_on_the_results": {"warnings": ["Real FeRh is ferromagnetic only above about 370 K, and an antiferromagnet below that (Barton et al., Sci. Rep. 7, 44397)."]}, "run_times": ["structure search with the learned potential PET-MAD and D3 (88 atoms): 193 s on 16 vCPUs (Intel Xeon).", "r²SCAN+rVV10 relaxation of a slab in our DFT code, 9 runs (48 to 88 atoms): 528 to 4,278 s each on 16 vCPUs (Intel Xeon).", "r²SCAN+rVV10 single point of a slab in our DFT code, 3 runs (88 atoms): 499 to 678 s each on 60 vCPUs (AMD EPYC, Intel Xeon).", "r²SCAN+rVV10 relaxation of a slab in our DFT code, 3 runs (40 atoms): 245 to 1,355 s each on 16 vCPUs (AMD EPYC, Intel Xeon).", "r²SCAN+rVV10 single point of a slab in our DFT code, 3 runs (40 atoms): 124 to 156 s each on 16 vCPUs (Intel Xeon).", "r²SCAN+rVV10 single point of a slab in our DFT code (48 atoms): 278 s on 16 vCPUs (Intel Xeon)."]}